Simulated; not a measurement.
{"formula": "TlBr", "space_group": "Pm-3m", "property": "the gap and the moments in a hybrid functional", "method": {"name": "a hybrid functional, starting from the crystal as relaxed in r²SCAN+rVV10", "program": "dft", "settings": {"hybrid": "r2SCAN0"}, "run_in": "r²SCAN0", "as_run": ["The DFT code calculated the crystal as relaxed in r²SCAN+rVV10, with no atom moved, in r²SCAN0, which has 25% exact exchange at every range, with the rest of exchange and correlation from r²SCAN."], "in_general": "Bands and any moments are made self-consistent in the hybrid from the ground state's magnetic order, with atoms held and without spin–orbit coupling. The less a crystal screens, the more exact exchange it needs. In our tests against 125 nonmagnetic solids' measured gaps, HSE06 was mostly nearer where PBE0 gave under 5 eV, which averaged 0.5 too wide. PBE0 was nearer above. Beyond 6.5 eV both fell short. The DFT code gives the levels and the moments, and our own scripts find the band edges among them.", "caveats": ["Spin–orbit coupling, which is left out, may narrow this gap. In our tests on 202 insulators with thallium, pooled over methods from PBE and r²SCAN to hybrids and G₀W₀, it took 0.15 eV off the gap in the median, and up to 1.0."]}, "notes": ["The DFT code calculated the crystal as relaxed in r²SCAN+rVV10, with no atom moved, in r²SCAN0, which has 25% exact exchange at every range, with the rest of exchange and correlation from r²SCAN."], "structure": {"cell": {"a": 3.946}, "sites": [["Tl", "1a", 0, 0, 0], ["Br", "1b", 0.5, 0.5, 0.5]], "relaxed_in": "r²SCAN+rVV10", "starting_structure": "a measured one from the Crystallography Open Database"}, "values": {"band_gap_by_r²SCAN0_in_eV": 3.41}, "notes_on_the_results": {"notes": ["Band gap (r²SCAN0): 3.41 eV, direct, at X. Spin–orbit coupling, which is left out, may narrow this gap. In our tests on 202 insulators with thallium, pooled over methods from PBE and r²SCAN to hybrids and G₀W₀, it took 0.15 eV off the gap in the median, and up to 1.0. r²SCAN+rVV10's own gap is 2.18 eV, and direct."]}, "run_times": {"this_calculation": ["r²SCAN0 single point with band energies (2 atoms, 128 k-points, bands at 1 k-point): 4 s on 16 vCPUs (Intel Xeon)."]}}